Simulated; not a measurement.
{"formula": "CuVO3", "space_group": "R-3", "property": "orbital make-up of the electronic states", "method": {"name": "r²SCAN, with Löwdin's projections of the states", "program": "our DFT code", "known_error": "In our tests on 61 crystals, our DFT code and VASP agreed within 0.05 eV on a centre and 1 point on a share nine times in ten, but another choice of orbitals often changes a share by 10 to 60% of itself, and typically moves a centre by 0.1 eV, or by 0.3 for an early metal's d and 0.7 for a metal's p."}, "notes": ["Our DFT code projects the states on free atoms' orbitals, made orthogonal by Löwdin's method, and our own script averages over energy, so counts and shares are approximate.", "A shell's centre is the mean energy of the middle 80% of its filled states, over all its element's atoms, and its marks are the means around their 10% and 90% points. Its count includes its share of the bonds, so a formally empty shell has one too.", "What a shell has below the lowest energy that is counted, as in the 2s bands of N, O and F, is left out, so its count can be short.", "Energies are from the valence-band top, and states are counted down to −12 eV. A shell may have gaps between its marks, so its centre is a mean and needn't be a level. Weight in a distant band can pull a mark far out, and the centre too.", "The shares of the highest filled and the lowest empty state are means over any states that are degenerate with them. Those within 0.3 eV can differ, since a flatter band nearby can outweigh that state.", "The rest of the states lies in shells that aren't named, such as most elements' outer s, or in no orbital, as between the atoms. Most metals' empty p shells aren't projected on, so their neighbours' counts and shares take in part of that weight.", "The remaining notes are on the crystal's structure and ground state.", "r²SCAN puts Cu's and Ag's filled d levels too high, so such a compound's gap is typically 0.8 to 1.5 eV too narrow, and can close."], "values": {"filled_shells": {"Cu 3d": {"electrons_per_atom": 9.5, "centre_eV": -1.17, "lower_mark_eV": -3.8, "upper_mark_eV": -0.3}, "V 3d": {"electrons_per_atom": 3.0, "centre_eV": -4.58, "lower_mark_eV": -7.0, "upper_mark_eV": -0.5}, "O 2p": {"electrons_per_atom": 4.9, "centre_eV": -4.92, "lower_mark_eV": -6.9, "upper_mark_eV": -2.7}}, "shares_within_0.3_eV_of_the_valence_band_top_percent": {"Cu 3d": 70, "O 2p": 19, "V 3d": 8, "the rest": 3}, "shares_within_0.3_eV_of_the_conduction_band_bottom_percent": {"V 3d": 72, "O 2p": 17, "Cu 3d": 6, "the rest": 5}, "shares_of_the_highest_filled_state_percent": {"Cu 3d": 71, "O 2p": 22, "V 3d": 3, "the rest": 4}, "shares_of_the_lowest_empty_state_percent": {"V 3d": 79, "O 2p": 14, "Cu 3d": 4, "the rest": 4}}, "structure": {"cell": {"a": 4.929, "c": 14.057}, "sites": [["Cu", "6c", 0, 0, 0.1415], ["V", "6c", 0, 0, 0.3552], ["O", "18f", 0.0078, 0.37, 0.9237]], "relaxed_in": "r²SCAN", "starting_structure": "a calculated one from the Materials Project"}, "ground_state": {"method": "r²SCAN", "program": "our DFT code", "energy_above_hull_meV_per_atom": 0, "magnetic_order": "none"}, "run_times": {"this_property": ["Our DFT code, r²SCAN single point with density of states (10 atoms, 7×7×7 k-mesh, 14×14×14 k-mesh for the density of states): 10 s on 16 vCPUs (AMD EPYC)."]}}